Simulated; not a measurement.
{"formula": "Ta4NbGeB2", "space_group": "I4/mcm", "property": "optical response and colour of a metal", "method": {"name": "r²SCAN", "program": "dft", "known_error": "In our tests on 21 metals, its reflectance near 633 nm missed the measured one by 4 percentage points in the median, but by 19 to 28 in copper, TiN and AuAl₂, and in an earlier test by 38 in VN."}, "notes": ["The spectrum is that of independent particles, without local fields or spin–orbit coupling. The free electrons' damping isn't calculated, but taken as 0.1 eV. The transitions between bands are smeared by 0.1 eV, and their lifetimes, which would smooth peaks and dips, are left out.", "A reflectance is a flat surface's at normal incidence, and the colour is that of its mirror reflection in daylight. They and ε are means over polarisations. The film is free-standing and has that mean ε, and the sunlight is AM1.5G. The sphere is far smaller than the wavelength, and a value for a range is a mean over photon energy.", "The lowest plasmon is taken as the first energy at which ε₁ rises through zero with an ε₂ under 2, or under 5 if that zero is sharp. The strongest peak of energy loss can lie far higher. Over 8 eV ε₁ often grazes zero, so the plasmon can be many eV wide, and another zero could have counted. Its energy hasn't been tested against measurement."], "values": {"unscreened_plasma_energy_of_free_electrons_eV": 3.48, "least_unscreened_plasma_energy_over_polarisations_eV": 3.37, "polarisation_of_plasmon_and_onset": "none, as they are those of the mean ε", "lowest_plasmon_eV": 22.03, "interband_onset_eV": null, "reflectance_percent": {"450 nm": 48, "550 nm": 49, "633 nm": 53, "650 nm": 53}, "permittivity_at_633_nm": {"ε1": 3.8, "ε2": 22}, "interband_ε2": {"0.5 eV": 35, "0.75 eV": 32, "1 eV": 35, "1.25 eV": 35, "1.5 eV": 27, "2 eV": 21, "3 eV": 15, "5 eV": 12}, "colour_CIELAB": {"L*": 76, "a*": 2, "b*": 2, "C*": 3}, "sunlight_absorbed_by_an_opaque_piece_percent": 46, "daylight_through_a_10_nm_film_percent": 23, "width_of_hyperbolic_range_eV": 0.0, "absorption_of_a_small_sphere_in_water_um2_per_um3": {"400 to 700 nm": 13, "700 to 1350 nm": 4.3}, "mean_interband_ε2_from_800_to_2500_nm": 33}, "structure": {"cell": {"a": 6.256, "c": 11.605}, "sites": [["Ta", "16l", 0.1668, 0.6668, 0.1368], ["Nb", "4c", 0, 0, 0], ["Ge", "4a", 0, 0, 0.25], ["B", "8h", 0.3828, 0.8828, 0]], "relaxed_in": "r²SCAN", "starting_structure": "a calculated one, made by putting other elements into a structure from the Materials Project or the Crystallography Open Database and relaxing it with the learned potential PET-OMat"}, "ground_state": {"method": "r²SCAN", "program": "dft", "energy_above_hull_meV_per_atom": 2, "magnetic_order": "none"}, "notes_on_the_results": {"notes": ["The free electrons' plasma energy is 3.48 eV (3.5 across c and 3.4 along c). The mean ε₁ first rises through zero at 0.58 eV, but with an ε₂ of 40 that is too damped to count as a plasmon. The lowest zero that is sharp, or has little loss, is the plasmon at 22.03 eV.", "The mean ε₂ of the transitions between bands is already over 1 at 0.3 eV, the lowest energy that is looked at, so no onset is given. A clear window, in which it stays under 1 just above the plasmon, is looked for only where the plasmon lies under 5 eV.", "At 633 nm, depending on the polarisation, it reflects 54% across c and 50% along c, a contrast of 4 points.", "The absorption of a small sphere of it in water has no strong, clear peak between 0.5 and 5 eV, but rises to 36 μm² per μm³ by 5 eV. The sphere's plasmon needs ε₁ near −3.5 and a small ε₂.", "From 7.07 eV to 7.58 eV, ε₁ is negative for one polarisation and positive for another, and that is the widest of several such stretches. But to count as hyperbolic it has to be larger in size than ε₂ in both, and no such range is 0.05 eV wide. Within that stretch it comes nearest at 7.32 eV, where ε is 0.86 + 9.1i across c and −0.68 + 9.6i along c."]}, "run_times": {"this_property": ["r²SCAN single point with independent-particle optics (16 atoms, 245 k-points, 206 bands, k·p interpolation between the k-points): 2.1 min on 4 vCPUs (AMD EPYC)."]}}